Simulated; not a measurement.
{"formula": "Ba5P3", "space_group": "C2/m", "property": "Bader charges", "method": {"name": "r²SCAN+rVV10, with Bader's analysis of the density", "program": "our DFT code", "known_error": "In our tests on over 100 crystals, our DFT code's and VASP's mean charges of an element differed by 0.01 e in the median, and by about 0.3 e at most, in perchlorates, where our DFT code's match a calculation with all the electrons."}, "notes": ["Sites are numbered by element in the order of the structure's list, and are given only where an element's atoms differ by 0.05 e or more.", "A Bader charge is not an oxidation state: in a salt it's usually smaller, and in an alloy it also counts how the atoms share the space.", "Our own script averages the atoms' charges, and gives any maximum of the density on a bond between two like atoms of a non-metal or metalloid to those atoms.", "Electrons between the atoms, as in an electride, count as an atom's unless the density has a maximum there."], "caution": "The crystal's structure or ground state is in some doubt; see the notes after the results.", "values": {"mean_charges_e": {"Ba": 1.14, "P": -1.9}, "charges_of_unlike_sites_e": {"Ba1": 1.11, "Ba2": 1.21, "Ba3": 1.09, "P1": -1.83, "P2": -1.94, "P3": -1.93}, "mean_basin_volumes_Å3": {"Ba": 31.8, "P": 40.6}}, "structure": {"cell": {"a": 7.836, "b": 17.027, "c": 8.708, "beta": 104.93}, "sites": [["Ba", "4i", 0.2204, 0, 0.4655], ["Ba", "8j", 0.1858, 0.3071, 0.7089], ["Ba", "8j", 0.2446, 0.107, 0.8989], ["P", "4g", 0, 0.2472, 0], ["P", "4h", 0, 0.1582, 0.5], ["P", "4i", 0.4603, 0, 0.2273]], "relaxed_in": "r²SCAN+rVV10", "starting_structure": "a calculated one from the Alexandria database"}, "ground_state": {"method": "r²SCAN+rVV10", "program": "our DFT code", "energy_above_hull_meV_per_atom": 53, "magnetic_order": "ferromagnetic", "kind_of_order_is_decided_in_this_method": false}, "notes_on_the_results": {"notes": ["The remaining notes are on the crystal's structure and ground state.", "The crystal lies 53 meV per atom above another structure of this formula, one built by analogy in space group P6_3/mcm.", "The magnetic order is undecided, since a rougher run with opposed spins, which are slight within the atomic spheres, ended near or below parallel spins and wasn't followed up. DFT often gives a metal weak moments that the real one lacks, so this one's may not be real."]}, "run_times": {"this_property": ["Our DFT code, r²SCAN+rVV10 single point with Bader charges (16 atoms, 192 k-points, spin-polarised): 3.0 min on 16 vCPUs (Intel Xeon)."]}}